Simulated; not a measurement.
{"formula": "V3IBr7", "space_group": "Cm", "property": "magnetic ground state among collinear orders", "method": {"name": "r²SCAN+U+rVV10 (U = 1 eV on V)", "program": "dft", "known_error": "On oxides and halides with a U in our tests, it told rightly whether a magnet has a net moment or is an antiferromagnet in 158 of 184, missed measured ordered moments by 0.3 μB on average, and gave an order to 10 of 11 that really have none. Its competing phases and elements may have used any of our builds. Put on one zero, their energies agreed within 0.13 meV per atom in nine of ten, but about one magnetic run in fifty ended in another state."}, "notes": ["The moments are spins alone, and a site's is that within a sphere whose radius is about 0.4 of its atom's shortest bond.", "A label such as V2 counts that element's sites, in the structure's order.", "The values with spin–orbit coupling rest on a further run, with no atom moved and the spins started along c. All the others leave it out.", "In our tests on five chlorides and bromides, the gap in r²SCAN with a U was up to 1.5 eV too narrow.", "With a U, an order of the d orbitals can distort a crystal far more than it really does."], "caution": "Some of these results are doubtful; see the notes after them.", "structure": {"cell": {"a": 13.127, "b": 7.546, "c": 6.239, "beta": 90.1}, "sites": [["V", "2a", 0, 0, 0], ["V", "4b", 0.2472, 0.2473, 0.9976], ["I", "2a", 0.8311, 0, 0.7225], ["Br", "2a", 0.1662, 0, 0.2445], ["Br", "2a", 0.3234, 0, 0.7713], ["Br", "2a", 0.6707, 0, 0.2186], ["Br", "4b", 0.089, 0.243, 0.7716], ["Br", "4b", 0.407, 0.2538, 0.2205]], "relaxed_in": "r²SCAN+U+rVV10 (U = 1 eV on V)", "starting_structure": "a guess, made by putting other elements into another crystal's structure, and relaxing or resizing it with learned potentials"}, "values": {"magnetic_order": "ferromagnetic", "kind_of_order_is_decided_in_this_method": true, "net_moment_μB_per_formula_unit": 7.0, "magnetisation_T": 0.26, "site_moments_μB": {"V2": 1.96, "V1": 2.47, "I": -0.03, "Br4": -0.05, "Br2": -0.05, "Br5": -0.05, "Br3": -0.05}, "with_spin_orbit": {"sizes_of_spin_moments_μB": {"V": {"from": 1.97, "to": 2.48}}, "net_spin_moment_μB_per_formula_unit": 7.0}, "without_it_on_the_same_k_points": {"sizes_of_spin_moments_μB": {"V": {"from": 1.97, "to": 2.48}}, "net_spin_moment_μB_per_formula_unit": 7.0}, "list_of_orders": [{"order": "parallel spins", "energy_meV_per_magnetic_atom": 0}, {"order": "spins opposed in none of the V–V pairs at 3.74 Å, none at 3.82 Å and all at 6.24 Å", "energy_meV_per_magnetic_atom": 1.9}, {"order": "spins opposed in 2/3 of the V–V pairs at 3.74 Å, none at 3.82 Å and none at 6.24 Å", "energy_meV_per_magnetic_atom": 10.1}, {"order": "spins opposed in 2/3 of the V–V pairs at 3.74 Å, none at 3.82 Å and all at 6.24 Å", "energy_meV_per_magnetic_atom": 12.5}]}, "ground_state": {"method": "r²SCAN+U+rVV10", "program": "dft", "energy_above_hull_meV_per_atom": 21}, "notes_on_the_results": {"notes": ["By their coarse meshes of k-points, the list's energies can be several meV off.", "The crystal's relaxation began in space group P3m1 with 11 atoms in the primitive cell, and didn't keep that symmetry.", "This is the lowest state found from 15 collinear starts. The list's distances and energies, per V, are from rougher runs with fewer k-points, on the structure to which parallel spins first relaxed. With the two compared states relaxed and with the full k-points, the best other state (spins opposed in 2/3 of the pairs at 3.74 Å, 2/3 at 3.82 Å and none at 6.24 Å) lies 14.3 meV per V higher. The list leaves out further states, from +12.5 up.", "Parallel spins gain 14.7 meV per V by a distortion that changes the crystal's symmetry, to which an opposed order led.", "Another order, which lay 1.9 meV per V above parallel spins in the rougher runs, has no final run on this state's structure. So their lead may be smaller.", "The electrons with a U may settle in several states, and this is the lowest that a search found in this cell. The orbitals with a U have less symmetry than the starting structure, and the atoms were free to follow."]}}